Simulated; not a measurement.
{"formula": "Na3BaSr2As2P", "space_group": "Amm2", "property": "Bader charges", "method": {"name": "r²SCAN+rVV10, with Bader's analysis of the density", "program": "our DFT code", "known_error": "In our tests on over 100 crystals, our DFT code's and VASP's mean charges of an element differed by 0.01 e in the median, and by about 0.3 e at most, in perchlorates, where our DFT code's match a calculation with all the electrons."}, "notes": ["A Bader charge is not an oxidation state: in a salt it's usually smaller, and in an alloy it also counts how the atoms share the space.", "Our own script averages the atoms' charges, and gives any maximum of the density on a bond between two like atoms of a non-metal or metalloid to those atoms.", "The remaining notes are on the crystal's structure and ground state.", "The gap in r²SCAN+rVV10 is typically 20 to 30% too narrow, by our tests."], "values": {"mean_charges_e": {"Na": 0.77, "Ba": 1.22, "Sr": 1.38, "As": -2.07, "P": -2.15}, "mean_basin_volumes_Å3": {"Na": 10.2, "Ba": 29.9, "Sr": 22.0, "As": 46.2, "P": 48.2}}, "structure": {"cell": {"a": 4.604, "b": 13.689, "c": 7.775}, "sites": [["Na", "2a", 0, 0, 0], ["Na", "4d", 0, 0.1199, 0.3557], ["Ba", "2b", 0.5, 0, 0.6521], ["Sr", "4e", 0.5, 0.2046, 0.0351], ["As", "4d", 0, 0.1716, 0.7412], ["P", "2b", 0.5, 0, 0.2296]], "relaxed_in": "r²SCAN+rVV10", "starting_structure": "a calculated one from the Open Quantum Materials Database"}, "ground_state": {"method": "r²SCAN+rVV10", "program": "our DFT code", "energy_above_hull_meV_per_atom": 7, "magnetic_order": "none"}, "run_times": {"this_property": ["Our DFT code, r²SCAN+rVV10 single point with Bader charges (9 atoms, 150 k-points): 38 s on 4 vCPUs (Intel Xeon)."]}}